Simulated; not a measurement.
{"formula": "Sr2MgIrO6", "space_group": "I4/m", "property": "infrared spectrum", "method": {"name": "r²SCAN, from the harmonic vibrations at Γ and the Born charges, with those charges from Berry phases, and with the electronic permittivity in HSE06", "program": "dft", "known_error": "In our tests of r²SCAN on 200 measured infrared and Raman lines of 41 crystals, half of the frequencies were within 1.6% and nine in ten within 7%, soft ones worst, but no intensity was compared with a measurement; none of those tests was on a magnet."}, "notes": ["In our tests HSE06's electronic permittivity was 5% below the measured one in MnO, and 7 to 25% below PBEsol+U's in four oxides.", "By symmetry, the optical modes are 3Ag + 3Bg + 3Eg, seen in Raman spectra alone; 4Au + 5Eu, seen in infrared spectra alone; and Bu, seen in neither.", "Only a few kinds of bond are examined in naming a mode's motion, so it may also stretch others.", "The magnetic order has less symmetry than the atoms, and the modes are averaged over its domains, so any splitting that it causes is left out.", "The lines are at their harmonic, transverse frequencies. Stability away from Γ wasn't calculated. Intensities are areas, averaged over directions and for a mole of the formula as it's written. A relative one has the largest as 100, and is null where symmetry forbids the line. Brackets give the direction of the field that is absorbed. Only the main shares of the kinetic energy are given.", "The values leave out spin–orbit coupling.", "The remaining notes are on the crystal's structure and ground state.", "The magnetic orders were compared without spin–orbit coupling, which is strong on Ir, and can change which is lowest.", "r²SCAN can choose the wrong magnetic order, or give one to a crystal that really has none."], "caution": "Some of these results are doubtful; see the notes after them.", "structure": {"cell": {"a": 5.554, "c": 7.935}, "sites": [["Sr", "4d", 0, 0.5, 0.25], ["Mg", "2a", 0, 0, 0], ["Ir", "2b", 0, 0, 0.5], ["O", "4e", 0, 0, 0.2575], ["O", "8h", 0.2241, 0.2913, 0]], "relaxed_in": "r²SCAN", "starting_structure": "a calculated one from the Open Quantum Materials Database"}, "values": {"infrared_active_lines": 9, "strongest_line_cm-1": 654, "its_intensity_km_per_mol": 2783, "total_intensity_km_per_mol": 9378, "highest_polar_longitudinal_frequency_cm-1": 764, "lines": [{"frequency_cm-1": 37, "symmetry": "Eg", "relative_intensity": null, "raman_active": true, "kinetic_energy": "O 96%"}, {"frequency_cm-1": 130, "symmetry": "Eu (⊥ c)", "relative_intensity": 19, "raman_active": false, "kinetic_energy": "Sr 63%, Ir 24%"}, {"frequency_cm-1": 137, "symmetry": "Eg", "relative_intensity": null, "raman_active": true, "kinetic_energy": "Sr 96%"}, {"frequency_cm-1": 143, "symmetry": "Bg", "relative_intensity": null, "raman_active": true, "kinetic_energy": "Sr 100%"}, {"frequency_cm-1": 147, "symmetry": "Au (∥ c)", "relative_intensity": 9, "raman_active": false, "kinetic_energy": "Sr 64%, Ir 26%"}, {"frequency_cm-1": 153, "symmetry": "Ag", "relative_intensity": null, "raman_active": true, "kinetic_energy": "O 100%"}, {"frequency_cm-1": 276, "symmetry": "Eu (⊥ c)", "relative_intensity": 5, "raman_active": false, "kinetic_energy": "O 97%"}, {"frequency_cm-1": 303, "symmetry": "Bu", "relative_intensity": null, "raman_active": false, "kinetic_energy": "O 100%"}, {"frequency_cm-1": 325, "symmetry": "Eu (⊥ c)", "relative_intensity": 89, "raman_active": false, "kinetic_energy": "O 56%, Mg 32%"}, {"frequency_cm-1": 333, "symmetry": "Au (∥ c)", "relative_intensity": 52, "raman_active": false, "kinetic_energy": "Mg 52%, O 45%"}, {"frequency_cm-1": 364, "symmetry": "Au (∥ c)", "relative_intensity": 4, "raman_active": false, "kinetic_energy": "Mg 42%, O 32%, Ir 25%"}, {"frequency_cm-1": 366, "symmetry": "Eu (⊥ c)", "relative_intensity": 10, "raman_active": false, "kinetic_energy": "Mg 59%, O 21%, Ir 19%", "motion": "stretches Mg–O"}, {"frequency_cm-1": 401, "symmetry": "Eg", "relative_intensity": null, "raman_active": true, "kinetic_energy": "O 100%"}, {"frequency_cm-1": 404, "symmetry": "Bg", "relative_intensity": null, "raman_active": true, "kinetic_energy": "O 100%"}, {"frequency_cm-1": 592, "symmetry": "Bg", "relative_intensity": null, "raman_active": true, "kinetic_energy": "O 100%", "motion": "stretches Ir–O and Mg–O"}, {"frequency_cm-1": 599, "symmetry": "Ag", "relative_intensity": null, "raman_active": true, "kinetic_energy": "O 100%", "motion": "stretches Ir–O and Mg–O"}, {"frequency_cm-1": 654, "symmetry": "Eu (⊥ c)", "relative_intensity": 100, "raman_active": false, "kinetic_energy": "O 94%", "motion": "stretches Ir–O"}, {"frequency_cm-1": 658, "symmetry": "Au (∥ c)", "relative_intensity": 48, "raman_active": false, "kinetic_energy": "O 94%", "motion": "stretches Ir–O and Mg–O"}, {"frequency_cm-1": 790, "symmetry": "Ag", "relative_intensity": null, "raman_active": true, "kinetic_energy": "O 100%", "motion": "stretches Ir–O and Mg–O"}]}, "ground_state": {"method": "r²SCAN", "program": "dft", "energy_above_hull_meV_per_atom": 0, "magnetic_order": "antiferromagnetic", "kind_of_order_is_decided_in_this_method": false}, "notes_on_the_results": {"notes": ["The second strongest line, at 325 cm⁻¹, is 89% as strong as the strongest, so a small error could make them change places.", "The Born charges, as means over directions and each element's atoms, are 2.52 for Sr, 3.26 for Mg, 5.99 for Ir and −2.38 for O. A line's dipole needn't follow from the mean Born charges, since their principal values run from −3.68 to −1.70 for O.", "The remaining notes are on the crystal's structure and ground state.", "The crystal's relaxation began in space group R-3 with 10 atoms in the primitive cell, and didn't keep that symmetry, though it ended within 0.03 Å of some that it had lacked.", "The magnetic order is undecided, since the states that were compared may fill their orbitals differently.", "Without a U, the gap in r²SCAN of a compound with moments on an open d shell can be several times too narrow."]}, "run_times": {"this_property": ["r²SCAN finite-difference Γ-point phonons with their ground state (20 atoms, 150 k-points, spin-polarised): 14 min on 16 vCPUs (Intel Xeon).", "r²SCAN single point with Berry-phase polarisation, 31 runs (20 atoms, 245 k-points, spin-polarised): 20 s to 2.4 min each on 16 vCPUs (Intel Xeon), summing to 41 min.", "HSE06 single point (20 atoms, 36 k-points, spin-polarised): 63 s on 16 vCPUs (Intel Xeon).", "HSE06 DFPT permittivity and Born charges with their ground state (20 atoms, 36 k-points, further k-points of its own for the field's response, spin-polarised): 13 min on 32 vCPUs (Intel Xeon).", "Together these used 22 vCPU-hours."]}}